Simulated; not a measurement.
{"material": "P4/mbm Ta₃B₂(111) on P6₃/mmc PdTe(10-10)", "family": "joints between two conductors", "design": {"substrate": "PdTe", "film": "Ta3B2", "fit": 1}, "method": "One abrupt interface between two stoichiometric slabs in vacuum, at 0 K, with the film strained to the substrate. Indices are on the axes of each space group's standard setting. Each crystal was relaxed beforehand in r²SCAN+rVV10 in VASP. The learned potential PET-MAD ranked its faces and endings, and with D3 chose the arrangement, and but for magnetic metals and some other magnets set the film's thinning and inner displacements and each slab's far face, which DFT holds as they are. r²SCAN+rVV10 in our DFT code (PAW, 480 eV, dipole correction) relaxed up to 6 Å on each side of the interface, and the same atoms of each slab alone, for up to three pairs of endings. The values are those of the pair with the highest work of separation less the cost of its two cuts, which is the potential's less what the bare slabs gain in DFT.", "check_against_measurements": {"summary": "The works were compared with published values for 30 pairs. The 6 pairs of solid elements, whose values rest on estimated surface energies, were 0.27 J/m² off (root mean square), but the 24 of a metal on a carbide, nitride or boride, mostly measured as liquid drops and then raised by 28% (the median by which the solid metals' calculated surface energies exceed their liquids' measured surface tensions), were 1.3 J/m² too high on average, and their differences hardly beat predicting none (1.15 against 1.26 J/m²). The work functions of 41 faces, nearly all of elements, were 0.31 eV off, and 0.11 eV too low on average. Works between other compounds, and the distance, are unchecked. About a fifth of the library was added after this comparison: most of its magnets, ordered alloys and semimetals, every crystal of over 24 atoms, and those with Pr, Nd or a noble gas.", "properties": {"work of separation": {"bar": "missed, with an error in a change of 1.18 J/m², against a bar of 0.45 and 1.44 for predicting no change", "least_change_taken_as_resolved": "1.45 J/m²"}, "contact potential": {"bar": "missed, with an error in a change of 0.41 eV, against a bar of 0.30 and 0.82 for predicting no change", "least_change_taken_as_resolved": "0.45 eV"}}}, "warnings": ["Nothing tests how far the two crystals would react in time, or whether this interface could be grown. Other faces, endings or oxygen contents can give very different values."], "caution": "Some of these results are doubtful; see the notes after them.", "substrate": {"formula": "PdTe", "space_group": "P6_3/mmc", "lattice_lengths_A": [4.17, 4.17, 5.708], "face": "(10-10)", "cells_in_the_ending": 1, "outer_planes_before_relaxing": "Te, Pd₂ at 1.2 Å, Te at 2.4 Å", "on_the_relaxed_bare_face": "each element's outermost atom lies at a depth of 0.0 Å for Te and 1.2 Å for Pd", "bare_work_function_eV": 4.96}, "film": {"formula": "Ta3B2", "space_group": "P4/mbm", "lattice_lengths_A": [6.169, 6.169, 3.28], "face": "(111)", "cells_in_the_ending": 1, "outer_planes_before_relaxing": "TaB, Ta₄ at 0.9 Å, TaB at 1.8 Å, B₂ at 2.2 Å", "on_the_relaxed_bare_face": "each element's outermost atom lies at a depth of 0.0 Å for Ta and 0.1 Å for B", "note": "The lattice lengths are the unstrained crystal's, and the bare levels the strained film's.", "bare_work_function_eV": 4.33}, "fit": "2 cells of Ta₃B₂(111) on 4 of PdTe(10-10), with [10-1] along [1-21-3], in 95.2 Å² and 164 atoms; the film is strained by +1.7% and −1.7% in the plane and +0.1% along its normal", "values": {"work_of_separation_J_per_m2": 2.91, "shortest_distance_across_A": 2.26, "contact_potential_eV": -0.63}, "standard_errors": {}, "definitions": {"work_of_separation_J_per_m2": "The energy to part the interface into two relaxed slabs, with the film still strained.", "shortest_distance_across_A": "The shortest distance between an atom of the substrate and one of the film.", "contact_potential_eV": "The film's work function less the substrate's, on the bare faces that join."}, "search": ["the learned potential PET-MAD, with D3's dispersion, relaxed 30 placings of 3 pairs of endings, and has a work of separation of 3.00 J/m² for this one", "PdTe ends, before relaxing and in one cell of its face, in Te, Pd₂ at 1.2 Å, Te at 2.4 Å", "Ta₃B₂ ends, before relaxing and in one cell of its face, in TaB, Ta₄ at 0.9 Å, TaB at 1.8 Å, B₂ at 2.2 Å"], "other_endings": ["in the same DFT with Ta₃B₂ ending in B, Ta₄ at 0.7 Å, TaB at 1.6 Å, B₂ at 2.1 Å, which ranks 0.16 J/m² behind: contact potential −0.55 eV and work of separation 2.87 J/m², with a bare work function of 4.41 eV for Ta₃B₂ and B–Pd nearest across (its joined cell's furthest atom, of Pd, moved 2.38 Å; less sure, for a rearranged joined cell)", "in the same DFT with Ta₃B₂ ending in B₂, TaB at 0.5 Å, Ta₄ at 1.3 Å, TaB at 2.1 Å, which ranks 0.41 J/m² behind: contact potential +0.05 eV and work of separation 2.49 J/m², with a bare work function of 5.01 eV for Ta₃B₂ and B–Pd nearest across (its joined cell's furthest atom, of Pd, moved 2.34 Å; less sure, for a rearranged joined cell)"], "bonding": "shortest distance across 2.26 Å (B–Pd, the film's atom first); contacts within 1.17 times their covalent radii and 0.7 Å of both atoms' shortest: B–Pd 2.1 per nm² at 2.26–2.28 Å, B–Te 1.1 per nm² at 2.29 Å, Ta–Pd 15.8 per nm² at 2.61–3.52 Å, Ta–Te 12.6 per nm² at 2.75–3.36 Å", "structure": {"cell_A": [[4.17, 5.708, 0.0], [-12.51, 5.708, 0.0], [0.0, 0.0, 40.32]], "symbols": "Te Pd Pd Te Te Pd Pd Te Te Pd Pd Te Te Pd Pd Te Te Pd Pd Te Te Pd Pd Te Te Pd Pd Te Te Pd Pd Te Te Pd Pd Te Te Pd Pd Te Te Pd Pd Te Te Pd Pd Te Te Pd Pd Te Te Pd Pd Te Te Pd Pd Te Te Pd Pd Te B B Ta B Ta Ta Ta Ta B Ta B B Ta B Ta Ta Ta Ta B Ta B B Ta B Ta Ta Ta Ta B Ta B B Ta B Ta Ta Ta Ta B Ta B B Ta B Ta Ta Ta Ta B Ta B B Ta B Ta Ta Ta Ta B Ta B B Ta B Ta Ta Ta Ta B Ta B B Ta B Ta Ta Ta Ta B Ta B B Ta B Ta Ta Ta Ta B Ta B B Ta B Ta Ta Ta Ta B Ta", "substrate_atoms": 64, "positions_from_the_learned_potential_A": [[-8.33, 7.12, 6.74], [-6.25, 5.72, 7.95], [-6.25, 8.53, 7.94], [-8.34, 4.27, 8.96], [-6.25, 7.13, 10.34], [-8.34, 5.69, 11.47], [-8.34, 8.57, 11.47], [-6.26, 9.99, 12.67], [-8.34, 7.14, 13.87], [-6.23, 5.79, 15.02], [-6.44, 8.72, 15.21], [-8.43, 4.46, 16.16], [-6.33, 7.2, 17.46], [-8.28, 5.74, 18.52], [-7.98, 7.98, 20.15], [-5.93, 10.13, 19.9], [-4.16, 7.12, 6.74], [-2.08, 5.72, 7.95], [-2.08, 8.53, 7.94], [-4.16, 4.27, 8.96], [-2.08, 7.13, 10.34], [-4.17, 5.69, 11.47], [-4.17, 8.57, 11.47], [-6.26, 4.28, 12.67], [-4.17, 7.14, 13.87], [-2.09, 5.7, 14.96], [-6.36, 2.93, 15.05], [-4.17, 4.22, 16.07], [-2.22, 7.12, 17.23], [-4.27, 5.59, 18.28], [-4.87, 7.78, 19.65], [-6.19, 3.92, 19.46], [0.01, 1.41, 6.74], [-10.42, 5.72, 7.95], [-10.42, 8.53, 7.94], [-8.34, 9.98, 8.96], [-10.42, 7.13, 10.34], [-8.34, 11.4, 11.47], [-0.0, 2.86, 11.47], [2.08, 4.28, 12.67], [0.0, 1.43, 13.87], [-10.44, 5.87, 15.0], [-10.2, 8.61, 15.62], [-8.29, 10.34, 16.42], [-10.29, 7.43, 18.21], [0.06, 0.82, 19.57], [-0.73, 3.44, 19.62], [2.01, 4.92, 19.56], [0.01, 7.12, 6.74], [2.09, 5.72, 7.95], [-2.08, 2.82, 7.94], [0.01, 4.27, 8.96], [-2.08, 1.42, 10.34], [0.0, 5.69, 11.47], [-4.17, 2.86, 11.47], [-2.08, 4.28, 12.67], [0.0, 7.14, 13.87], [2.13, 5.71, 14.98], [-1.98, 2.87, 15.12], [0.1, 4.41, 16.26], [-1.96, 1.97, 17.67], [0.05, 6.21, 18.32], [-3.58, 3.14, 19.52], [-1.74, 5.83, 20.29], [-0.78, 5.58, 33.58], [-1.18, 7.23, 33.57], [1.02, 6.94, 33.29], [-7.12, 4.72, 33.09], [-3.23, 7.97, 32.65], [-2.22, 3.85, 32.67], [-5.77, 6.74, 32.53], [-5.02, 3.61, 32.52], [-3.76, 5.61, 31.76], [-1.38, 6.28, 31.45], [1.05, 5.93, 31.2], [-3.6, 2.11, 31.19], [-7.52, 4.59, 30.78], [-5.16, 5.24, 30.64], [-5.56, 2.85, 29.9], [-0.35, 4.26, 29.91], [-3.85, 7.22, 29.9], [-3.1, 4.18, 29.9], [-1.82, 6.15, 29.11], [0.56, 6.8, 28.95], [-7.51, 3.6, 28.58], [-1.72, 2.6, 28.58], [-5.62, 5.11, 28.19], [-3.25, 5.76, 28.01], [-3.67, 3.36, 27.26], [-4.72, 7.64, 27.26], [-1.96, 7.73, 27.27], [-1.22, 4.7, 27.26], [0.09, 6.67, 26.53], [-7.98, 4.46, 26.34], [-5.62, 4.11, 25.96], [-6.09, 5.97, 25.96], [-3.73, 5.63, 25.57], [-1.36, 6.28, 25.41], [-1.77, 3.89, 24.63], [-2.83, 8.16, 24.62], [-4.24, 2.54, 24.65], [0.69, 5.22, 24.64], [-2.17, 1.51, 23.94], [-6.08, 4.96, 23.75], [-3.73, 4.59, 23.3], [-4.21, 6.5, 23.28], [-1.83, 6.14, 23.06], [0.59, 6.83, 22.84], [0.14, 4.47, 21.97], [-5.11, 2.87, 21.9], [-2.34, 3.05, 22.03], [-3.72, 8.63, 22.04], [-6.56, 4.89, 21.5], [-4.3, 5.44, 21.17], [-7.04, 8.44, 33.58], [-7.44, 10.08, 33.57], [-5.23, 9.79, 33.29], [-0.86, 1.87, 33.09], [3.03, 5.11, 32.65], [-8.48, 6.7, 32.67], [0.48, 3.88, 32.53], [-11.27, 6.46, 32.52], [-10.01, 8.46, 31.76], [-7.63, 9.13, 31.45], [-5.2, 8.78, 31.2], [-9.86, 4.97, 31.19], [-1.27, 1.74, 30.78], [1.1, 2.39, 30.64], [-11.82, 5.7, 29.9], [-6.6, 7.12, 29.91], [2.41, 4.36, 29.9], [-9.36, 7.03, 29.9], [-8.07, 9.0, 29.11], [-5.7, 9.66, 28.95], [-1.26, 0.75, 28.58], [-7.97, 5.46, 28.58], [0.64, 2.26, 28.19], [-9.51, 8.62, 28.01], [-9.93, 6.22, 27.26], [1.54, 4.79, 27.26], [-8.21, 10.59, 27.27], [-7.47, 7.55, 27.26], [-6.17, 9.52, 26.52], [-1.72, 1.62, 26.34], [0.64, 1.27, 25.95], [0.17, 3.13, 25.95], [-9.98, 8.48, 25.56], [-7.62, 9.13, 25.39], [-8.03, 6.73, 24.61], [3.44, 5.3, 24.63], [-10.49, 5.39, 24.64], [-5.58, 8.06, 24.65], [-8.45, 4.33, 23.92], [0.18, 2.15, 23.73], [-10.0, 7.47, 23.29], [2.06, 3.65, 23.26], [-8.09, 8.99, 22.99], [-5.72, 9.63, 22.86], [-6.2, 7.26, 21.94], [-11.38, 5.77, 21.96], [-8.63, 5.86, 22.03], [2.58, 5.82, 22.08], [-0.27, 2.04, 21.4], [-10.49, 8.27, 21.1]], "relaxed_positions_A": [[-8.33, 7.12, 6.74], [-6.25, 5.72, 7.95], [-6.25, 8.53, 7.94], [-8.34, 4.27, 8.96], [-6.25, 7.13, 10.34], [-8.34, 5.69, 11.47], [-8.34, 8.57, 11.47], [-6.26, 9.99, 12.67], [-8.34, 7.14, 13.87], [-6.21, 5.79, 15.03], [-6.4, 8.67, 15.19], [-8.41, 4.46, 16.19], [-6.3, 7.16, 17.47], [-8.24, 5.78, 18.57], [-7.97, 8.06, 20.22], [-5.97, 10.15, 19.86], [-4.16, 7.12, 6.74], [-2.08, 5.72, 7.95], [-2.08, 8.53, 7.94], [-4.16, 4.27, 8.96], [-2.08, 7.13, 10.34], [-4.17, 5.69, 11.47], [-4.17, 8.57, 11.47], [-6.26, 4.28, 12.67], [-4.17, 7.14, 13.87], [-2.09, 5.71, 14.96], [-6.35, 2.93, 15.06], [-4.2, 4.24, 16.09], [-2.22, 7.14, 17.25], [-4.24, 5.59, 18.35], [-4.87, 7.78, 19.7], [-6.28, 3.88, 19.5], [0.01, 1.41, 6.74], [-10.42, 5.72, 7.95], [-10.42, 8.53, 7.94], [-8.34, 9.98, 8.96], [-10.42, 7.13, 10.34], [-8.34, 11.4, 11.47], [-0.0, 2.86, 11.47], [2.08, 4.28, 12.67], [0.0, 1.43, 13.87], [-10.43, 5.81, 14.98], [-10.26, 8.63, 15.22], [-8.32, 10.26, 16.34], [-10.25, 7.47, 18.28], [0.11, 0.77, 19.58], [-0.75, 3.38, 19.68], [1.99, 4.93, 19.57], [0.01, 7.12, 6.74], [2.09, 5.72, 7.95], [-2.08, 2.82, 7.94], [0.01, 4.27, 8.96], [-2.08, 1.42, 10.34], [0.0, 5.69, 11.47], [-4.17, 2.86, 11.47], [-2.08, 4.28, 12.67], [0.0, 7.14, 13.87], [2.1, 5.76, 15.0], [-2.05, 2.87, 15.1], [0.06, 4.4, 16.23], [-1.97, 1.97, 17.68], [0.01, 6.21, 18.34], [-3.62, 3.13, 19.57], [-1.77, 5.76, 20.3], [-0.78, 5.56, 33.62], [-1.18, 7.2, 33.61], [1.02, 6.91, 33.34], [-7.12, 4.7, 33.13], [-3.23, 7.94, 32.69], [-2.22, 3.83, 32.71], [-5.77, 6.71, 32.57], [-5.02, 3.58, 32.56], [-3.76, 5.58, 31.8], [-1.37, 6.25, 31.49], [1.05, 5.9, 31.24], [-3.6, 2.09, 31.23], [-7.52, 4.57, 30.82], [-5.16, 5.22, 30.68], [-5.56, 2.83, 29.94], [-0.35, 4.24, 29.95], [-3.85, 7.19, 29.94], [-3.1, 4.16, 29.94], [-1.81, 6.12, 29.15], [0.56, 6.78, 29.0], [-7.51, 3.58, 28.62], [-1.72, 2.58, 28.62], [-5.62, 5.09, 28.24], [-3.25, 5.74, 28.05], [-3.67, 3.34, 27.31], [-4.71, 7.62, 27.31], [-1.96, 7.71, 27.31], [-1.22, 4.67, 27.3], [0.08, 6.65, 26.57], [-7.97, 4.45, 26.39], [-5.62, 4.09, 26.0], [-6.09, 5.95, 26.0], [-3.74, 5.6, 25.6], [-1.36, 6.26, 25.44], [-1.78, 3.87, 24.67], [-2.83, 8.13, 24.67], [-4.24, 2.52, 24.69], [0.68, 5.2, 24.69], [-2.19, 1.48, 23.98], [-6.08, 4.95, 23.8], [-3.75, 4.58, 23.33], [-4.22, 6.48, 23.32], [-1.84, 6.13, 23.08], [0.57, 6.81, 22.85], [0.12, 4.42, 22.02], [-5.1, 2.86, 21.95], [-2.36, 3.03, 22.07], [-3.73, 8.6, 22.07], [-6.59, 4.87, 21.54], [-4.34, 5.44, 21.22], [-7.04, 8.42, 33.62], [-7.43, 10.06, 33.61], [-5.23, 9.77, 33.34], [-0.86, 1.84, 33.13], [3.03, 5.09, 32.69], [-8.48, 6.68, 32.71], [0.48, 3.86, 32.57], [-11.27, 6.44, 32.56], [-10.01, 8.44, 31.8], [-7.63, 9.11, 31.49], [-5.2, 8.76, 31.24], [-9.85, 4.94, 31.23], [-1.26, 1.71, 30.82], [1.1, 2.36, 30.68], [-11.82, 5.68, 29.94], [-6.6, 7.1, 29.95], [2.41, 4.34, 29.94], [-9.36, 7.01, 29.94], [-8.07, 8.98, 29.15], [-5.7, 9.63, 29.0], [-1.26, 0.72, 28.62], [-7.97, 5.43, 28.62], [0.64, 2.23, 28.24], [-9.51, 8.59, 28.05], [-9.93, 6.19, 27.31], [1.54, 4.76, 27.31], [-8.21, 10.56, 27.31], [-7.47, 7.53, 27.3], [-6.17, 9.5, 26.57], [-1.72, 1.6, 26.39], [0.63, 1.24, 26.0], [0.17, 3.1, 25.99], [-9.99, 8.45, 25.6], [-7.62, 9.1, 25.44], [-8.04, 6.71, 24.66], [3.43, 5.28, 24.68], [-10.5, 5.36, 24.69], [-5.58, 8.04, 24.7], [-8.46, 4.31, 23.96], [0.17, 2.12, 23.78], [-10.01, 7.42, 23.34], [2.05, 3.64, 23.31], [-8.11, 8.96, 23.06], [-5.73, 9.61, 22.89], [-6.23, 7.26, 21.99], [-11.4, 5.71, 21.99], [-8.66, 5.85, 22.06], [2.56, 5.77, 22.13], [-0.31, 1.99, 21.43], [-10.52, 8.23, 21.18]], "largest_force_eV_per_A": 0.043}, "notes_on_the_results": {"warnings": ["The joined cell has rearranged, moving an atom of Pd in PdTe by 1.7 Å, and another search could end elsewhere."]}, "run_times": ["structure search with the learned potential PET-MAD and D3 (164 atoms): 535 s on 16 vCPUs (AMD EPYC).", "r²SCAN+rVV10 relaxation of a slab in our DFT code, 7 runs (64 to 164 atoms): 89 to 651 s each on 16 vCPUs (AMD EPYC, Intel Xeon).", "r²SCAN+rVV10 single point of a slab in our DFT code, 3 runs (164 atoms): 322 to 516 s each on 60 vCPUs (Intel Xeon).", "r²SCAN+rVV10 single point of a slab in our DFT code, 4 runs (64 to 100 atoms): 91 to 200 s each on 16 vCPUs (AMD EPYC)."]}